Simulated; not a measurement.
{"material": "amorphous Si₆₅Ba₂₆Al₉ oxynitride with 65% N", "family": "silicate glasses and oxynitrides", "design": {"base": "Si", "second": "Al", "second_percent": 9, "third": "Ba", "third_percent": 26, "fourth": null, "fourth_percent": 0, "nitrogen": 65}, "nominal_atomic_percent": {"Al": 3.95, "Ba": 11.41, "N": 36.48, "O": 19.64, "Si": 28.52}, "method": "One cell of this glass, which learned potentials quenched from the melt and DFT then relaxed. One cell's values scatter about the glass's. Springs kept the hot anions from pairing. So fast a quench leaves more disorder than a real glass has, and the composition may really crystallise or unmix. VASP then calculated the cells in r²SCAN+rVV10 at one k-point, without spin. A cell counts as relaxed if no force is over 0.15 eV/Å. A learned potential proposes how the ions follow a strain or a field, and directions in which it slides are pinned. That can leave one cell's modulus a fifth too high. The moduli are Voigt's averages, an upper bound. Neighbours are counted within 1.32 times the cation's usual distance to its three nearest anions, and their means are over the cations. The mean bond length averages each kind of bond's median. The formation energy is from the elements' crystals and molecules, whose runs had their own cutoff and k-meshes, with no correction. The electrons' responses are plain r²SCAN's. The spectrum is of independent electrons on a finer mesh, with the empty bands raised by HSE06's shift. Tauc's line is fitted where α is 30,000 to 200,000 per cm, and no gap is given where it ends well below the cells' lowest transitions. The index is at 633 nm, from ε∞ in a finite field, with that spectrum's dispersion.", "check_against_measurements": {"summary": "Against measurements on dense films and bulk glasses of oxides and oxynitrides, this method's mean error, and its root-mean-square error in a change, were: density 1% low and 5% (45 cases); Young's modulus 18% low and 21% (29 cases); index 1% high and 3% (34 cases); dielectric constant κ 3% low and 37% (76 cases); Tauc gap 13% low and 23% (31 cases, and 1 with no value). Over amorphous materials of all sorts, they were 1% high and 2% for 50 bond lengths, and 1% high and 13% for 53 coordination numbers. No formation energy or thermal conductivity was compared.", "properties": {"density": {"bar": "met", "least_change_taken_as_resolved": "12%"}, "Young's modulus": {"bar": "missed, with an error in a change of 21% (23% among films), against a bar of 11% and 64% for predicting no change", "least_change_taken_as_resolved": "26%"}, "refractive index": {"bar": "missed, with an error in a change of 4.1% among films, against a bar of 3.5% and 19% for predicting no change", "least_change_taken_as_resolved": "7%"}, "dielectric constant κ": {"bar": "missed, with an error in a change of 37% (45% among films), against a bar of 15% and 90% for predicting no change", "least_change_taken_as_resolved": "57%"}, "Tauc gap": {"bar": "missed, with an error in a change of 23%, against a bar of 9% and 39% for predicting no change", "least_change_taken_as_resolved": "26%"}, "mean bond length": {"bar": "missed, with an error in a change of 2.7% among films, against a bar of 2% and 22% for predicting no change", "least_change_taken_as_resolved": "4%"}, "mean coordination number": {"bar": "missed, with an error in a change of 13% (15% among films), against a bar of 10% and 69% for predicting no change", "least_change_taken_as_resolved": "17%"}}}, "atoms_in_the_cell": {"Al": 4, "Ba": 12, "N": 38, "O": 21, "Si": 30}, "density_g_per_cm3": 3.882, "youngs_modulus_gpa": 115.387, "mean_coordination": 4.848, "mean_bond_length_angstrom": 2.177, "formation_energy_ev_per_atom": -1.876, "bulk_modulus_gpa": 88.251, "shear_modulus_gpa": 45.0, "failures": [], "structure_from_the_learned_potential": {"cubic_cell_side_angstrom": 11.394, "positions_angstrom": {"Al": [[0.068, 9.425, 0.215], [11.31, 3.95, 2.377], [3.363, 11.062, 4.565], [2.212, 10.751, 1.724]], "Ba": [[6.167, 11.048, 2.391], [10.065, 3.602, 7.176], [9.553, 11.096, 8.889], [5.774, 6.825, 0.462], [10.103, 6.354, 4.38], [3.677, 2.626, 5.963], [5.376, 3.319, 2.528], [9.817, 1.327, 0.833], [6.968, 0.265, 5.943], [3.927, 8.25, 8.12], [4.464, 4.346, 8.972], [8.403, 7.269, 8.273]], "N": [[2.866, 5.401, 11.386], [6.937, 2.735, 10.116], [0.136, 10.424, 7.004], [6.815, 9.108, 4.35], [7.011, 4.573, 1.017], [2.607, 7.166, 2.151], [6.165, 0.585, 9.178], [2.562, 0.496, 3.121], [1.608, 8.109, 6.721], [0.417, 2.341, 3.22], [9.589, 2.342, 4.88], [5.037, 1.494, 0.407], [3.599, 5.102, 4.046], [9.11, 9.507, 5.764], [0.155, 8.911, 4.558], [2.72, 2.687, 1.448], [3.019, 9.237, 4.207], [0.036, 10.987, 10.645], [1.444, 0.953, 8.566], [0.536, 10.074, 1.858], [7.586, 9.492, 9.438], [9.188, 4.171, 11.256], [0.984, 7.755, 11.222], [5.359, 9.811, 10.528], [10.915, 8.195, 8.744], [3.742, 9.718, 1.624], [10.746, 11.226, 4.256], [9.424, 9.018, 2.88], [2.758, 11.27, 11.187], [0.409, 4.03, 0.613], [5.525, 4.903, 6.127], [9.931, 8.363, 11.357], [7.375, 8.794, 0.974], [7.54, 0.111, 0.112], [9.476, 4.099, 2.682], [11.304, 3.17, 9.476], [2.585, 2.714, 10.416], [2.017, 9.731, 8.919]], "O": [[3.076, 5.844, 6.683], [4.883, 0.512, 4.618], [7.336, 3.803, 4.42], [8.327, 5.495, 6.229], [5.674, 2.563, 7.526], [5.647, 9.889, 7.522], [2.576, 0.012, 6.112], [3.51, 8.071, 11.023], [0.252, 5.594, 6.426], [7.004, 5.428, 9.789], [4.796, 7.368, 5.416], [6.906, 6.366, 4.229], [0.904, 5.185, 3.109], [8.892, 6.531, 1.71], [1.791, 6.875, 4.685], [5.05, 7.772, 2.909], [0.506, 1.547, 5.993], [2.239, 3.431, 7.87], [7.794, 1.827, 2.825], [8.224, 1.808, 7.78], [10.722, 5.842, 10.012]], "Si": [[8.435, 9.167, 4.29], [8.904, 8.166, 1.277], [6.381, 1.183, 10.807], [7.19, 9.846, 11.071], [2.365, 6.995, 0.365], [3.872, 9.719, 11.312], [1.723, 8.543, 5.028], [11.009, 9.853, 3.19], [11.013, 7.433, 10.276], [0.77, 9.036, 8.012], [10.984, 1.514, 4.568], [1.904, 1.895, 2.66], [3.41, 1.583, 0.065], [6.812, 2.027, 8.515], [1.57, 6.415, 6.362], [6.134, 10.301, 8.987], [7.492, 4.216, 10.764], [4.283, 5.763, 5.464], [7.006, 5.105, 5.387], [5.944, 7.699, 4.275], [1.243, 0.378, 6.962], [8.579, 2.946, 3.705], [2.318, 5.931, 3.335], [10.8, 4.287, 10.621], [1.466, 2.632, 9.043], [3.563, 8.471, 2.746], [2.097, 3.915, 0.251], [8.642, 4.89, 1.391], [1.487, 11.078, 9.814], [10.696, 10.063, 5.579]]}}, "structure_relaxed_by_dft": {"cubic_cell_side_angstrom": 11.404, "positions_angstrom": {"Al": [[0.051, 9.436, 0.221], [11.328, 3.948, 2.38], [3.362, 11.087, 4.571], [2.216, 10.763, 1.715]], "Ba": [[6.155, 11.074, 2.38], [10.054, 3.599, 7.187], [9.563, 11.083, 8.877], [5.771, 6.837, 0.497], [10.129, 6.364, 4.384], [3.688, 2.654, 5.965], [5.375, 3.282, 2.548], [9.796, 1.395, 0.76], [6.92, 0.203, 5.993], [3.954, 8.169, 8.177], [4.461, 4.373, 8.969], [8.439, 7.235, 8.311]], "N": [[2.861, 5.398, 11.4], [6.951, 2.731, 10.115], [0.166, 10.416, 7.008], [6.816, 9.192, 4.347], [7.008, 4.568, 1.011], [2.624, 7.163, 2.16], [6.148, 0.586, 9.173], [2.581, 0.491, 3.108], [1.631, 8.104, 6.734], [0.414, 2.333, 3.23], [9.589, 2.376, 4.873], [5.036, 1.503, 0.39], [3.64, 5.115, 4.055], [9.145, 9.451, 5.786], [0.184, 8.918, 4.553], [2.706, 2.677, 1.44], [3.035, 9.257, 4.21], [0.029, 10.987, 10.644], [1.447, 0.944, 8.574], [0.542, 10.078, 1.858], [7.57, 9.494, 9.429], [9.183, 4.212, 11.234], [0.976, 7.756, 11.259], [5.354, 9.808, 10.54], [10.946, 8.208, 8.757], [3.736, 9.715, 1.614], [10.744, 11.23, 4.274], [9.435, 9.018, 2.884], [2.757, 11.281, 11.197], [0.396, 4.034, 0.609], [5.571, 4.954, 6.162], [9.931, 8.361, 11.362], [7.379, 8.801, 0.972], [7.537, 0.101, 0.099], [9.489, 4.093, 2.652], [11.306, 3.165, 9.483], [2.571, 2.712, 10.423], [2.042, 9.72, 8.956]], "O": [[3.102, 5.835, 6.69], [4.884, 0.537, 4.62], [7.348, 3.872, 4.385], [8.38, 5.492, 6.251], [5.678, 2.588, 7.528], [5.577, 9.874, 7.55], [2.571, 0.058, 6.103], [3.516, 8.058, 11.044], [0.264, 5.59, 6.428], [6.963, 5.443, 9.797], [4.812, 7.407, 5.438], [6.973, 6.456, 4.288], [0.936, 5.163, 3.12], [8.873, 6.539, 1.713], [1.817, 6.874, 4.692], [5.074, 7.796, 2.927], [0.458, 1.551, 6.015], [2.232, 3.429, 7.871], [7.774, 1.846, 2.824], [8.23, 1.776, 7.781], [10.749, 5.85, 9.991]], "Si": [[8.445, 9.17, 4.307], [8.908, 8.177, 1.28], [6.381, 1.181, 10.804], [7.196, 9.844, 11.073], [2.363, 6.995, 0.378], [3.861, 9.719, 11.314], [1.748, 8.55, 5.038], [11.019, 9.866, 3.191], [11.033, 7.441, 10.288], [0.802, 9.036, 8.023], [10.97, 1.516, 4.57], [1.906, 1.89, 2.672], [3.403, 1.586, 0.065], [6.814, 2.027, 8.512], [1.59, 6.41, 6.368], [6.106, 10.305, 9.001], [7.481, 4.222, 10.768], [4.323, 5.788, 5.473], [7.044, 5.148, 5.4], [5.966, 7.762, 4.303], [1.232, 0.393, 6.964], [8.578, 2.967, 3.692], [2.346, 5.924, 3.343], [10.807, 4.3, 10.619], [1.459, 2.623, 9.047], [3.574, 8.479, 2.753], [2.085, 3.908, 0.252], [8.642, 4.9, 1.382], [1.494, 11.08, 9.827], [10.719, 10.047, 5.59]]}}, "run_times": ["melt and quench on the learned potential PET-MAD-S 1.6 (with VASP's single points, to correct its pressure), 6 runs (98 to 105 atoms): 4,710 to 6,778 s each on 4 vCPUs (AMD EPYC).", "r²SCAN+rVV10 relaxation in VASP, 6 runs (98 to 105 atoms): 223 to 1,024 s each on 16 vCPUs (AMD EPYC, Intel Xeon).", "r²SCAN response to a field in VASP, 4 runs (98 to 100 atoms): 582 to 1,637 s each on 16 vCPUs (AMD EPYC, Intel Xeon).", "r²SCAN+rVV10 force constants in VASP, 4 runs (98 to 100 atoms): 335 to 1,420 s each on 16 vCPUs (AMD EPYC, Intel Xeon).", "r²SCAN+rVV10 elastic constants in VASP, 6 runs (98 to 105 atoms): 511 to 1,037 s each on 16 vCPUs (AMD EPYC, Intel Xeon).", "HSE06 levels in VASP, 4 runs (98 to 100 atoms): 147 to 226 s each on 16 vCPUs (AMD EPYC, Intel Xeon).", "r²SCAN optical spectrum in VASP, 4 runs (98 to 100 atoms): 392 to 552 s each on 16 vCPUs (AMD EPYC, Intel Xeon)."]}